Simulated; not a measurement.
{"formula": "Ni3In2Se2", "space_group": "R-3m", "property": "pair of antisites", "of": {"defect": "In and Ni on each other's sites", "ends_as": "another defect, in which an exchanged atom lies far from the site that it was given", "charge": 0}, "method": {"name": "r²SCAN supercell, relaxed in a fixed cell", "program": "dft", "known_error": "It wasn't checked against measurement; in our tests larger cells changed it by up to 0.52 eV, and may change it by more where the two atoms aren't neighbours or leave their sites."}, "notes": ["Two nearby atoms of unlike elements, from among In and Ni, were exchanged in a supercell of 56 atoms that repeats every 10.8 Å, and all atoms were relaxed in the fixed cell.", "An element's sites are numbered in the order in which the structure lists them."], "structure": {"cell": {"a": 5.421, "c": 14.148}, "sites": [["Ni", "9d", 0.5, 0, 0.5], ["In", "3a", 0, 0, 0], ["In", "3b", 0, 0, 0.5], ["Se", "6c", 0, 0, 0.2825]], "relaxed_in": "r²SCAN", "starting_structure": "a calculated one from the Materials Project"}, "values": {"energy_to_exchange_two_nearby_atoms_eV": 2.95}, "ground_state": {"method": "r²SCAN", "program": "dft", "energy_above_hull_meV_per_atom": 27, "magnetic_order": "none"}, "notes_on_the_results": {"notes": ["The cheapest pair that stays exchanged is In1–Ni (4.76 Å), whose exchange takes 2.95 eV.", "The exchanged Ni ends 1.5 Å from the site that it was given, so the energy is that of what the swap turns into, and not of a plain pair of antisites. The distances that shorten by 0.4 Å or more, to under 3.6 Å, are 2 Ni–Se from 3.21 to 2.29 Å, 1 Ni–Se from 3.21 to 2.40 Å, 1 In–Ni from 3.92 to 2.64 Å and 1 Ni–Ni from 4.76 to 3.58 Å. One Ni atom moves by 1.5 Å.", "A learned potential (PET-OMat) gave DFT its first guesses. It also pushed the atoms around this pair to look for other minima, and the lowest that it reached in that way led DFT to a higher form. Also relaxed: In1–Ni (4.76 Å) from a pushed guess, 0.12 eV higher; In2–Ni (4.69 Å) from its first guess, 0.49 eV higher; In2–Ni (4.97 Å), 0.49 eV higher; In2–Ni (4.69 Å) from a pushed guess, 0.56 eV higher. Part of that comparison is only on the relaxation's coarser k-points. In1–Ni (2.83 Å) and In2–Ni (2.71 Å) don't count, since on relaxing one of the two atoms goes back to its own site. But the exchange of In1–Ni (2.83 Å) then leaves another defect, with an atom of Ni 2.3 Å from the nearest Ni site. That takes only about 1.5 eV, on the relaxation's k-points and with no further check, so the crystal may disorder more easily than its swap suggests."]}, "run_times": {"this_property": ["The learned potential PET-OMat, relaxations of a supercell with an antisite pair, 2 runs (56 atoms): 31 s (2 defect positions) and 35 s (3 defect positions) on 16 vCPUs.", "r²SCAN relaxation in a fixed cell, 11 runs (56 atoms, 16 k-points): from 68 s (5 steps) to 9.6 min (spin-polarised, 11 steps) on 16 vCPUs, summing to 29 min.", "r²SCAN single point, 12 runs (56 atoms): from 54 s (16 k-points, spin-polarised) to 12 min (162 k-points) on 16 vCPUs, summing to 41 min.", "r²SCAN single point, 2 runs (7 atoms): 8 s (128 k-points) and 27 s (1,296 k-points) on 4 vCPUs (Intel Xeon).", "Together these used 19 vCPU-hours.", "Its runs, timed or not, include those on the perfect crystal."]}}